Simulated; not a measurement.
{"material": "amorphous Zr₁O₁.₇₁N₀.₁₉ on monolayer MoS₂", "family": "amorphous insulators on monolayer channels", "design": {"channel": "MoS2", "host": "Zr", "guest": null, "share": 0.3, "nitrogen": 0.1}, "what": "one periodic stack of amorphous Zr₁O₁.₇₁N₀.₁₉ and monolayer MoS₂, with two interfaces", "formula": "Mo12Zr38H8N8O68S24", "method": "A stack is periodic, with one perfect trigonal prismatic sheet of 12 formula units between the two faces of a film of the insulator. The film was melted and quenched alone by the learned potential PET-MAD, with every mass set to 25 u, and four hydrogens on each face, which extra anions balance (two H₂O in an oxide). Restraints kept it within 21 Å, the anions apart, and each hydrogen on an anion near its face. That potential, with D3's dispersion, laid the sheet on the film and set the stack's height. Then r²SCAN+rVV10 relaxed its atoms for up to about eight steps at Γ, and r²SCAN at one other k-point lined up the sheet and the film's middle by the potentials at their atoms. The insulator's edges are medians over 6 cells of the glass alone, which PET-MAD quenched and r²SCAN relaxed. They are from PBE0 with 1/ε∞ of exact exchange, in one snapshot of PET-MAD's zero-point and 300 K vibrations. The sheet is cut from the 2H crystal, as r²SCAN+rVV10 relaxes that. Its edges are the free sheet's in HSE06, each moved as spin–orbit coupling moves r²SCAN's. The code is our DFT code, but for the crystal, the spin–orbit shifts and the glass's ε∞, which are VASP's.", "check_against_measurements": {"summary": "This method failed its check, against 20 barriers for holes by photoemission on MoS₂ and WS₂ of one or more layers. A change of insulator was 1.31 eV off (root mean square), where 0.5 was allowed and predicting no change gives 1.28. The values were 1.0 eV off, and the worst, one each of TiO₂ and ZnO, 2.5 eV. Three changes of channel on silica were 0.95 eV off, against 0.57. Six conduction edges by internal photoemission were from 0.4 eV too low to 1.4 eV too high. These figures are from before hydrogen was tethered to the anions in the melt. The channel's gap, which the barrier for electrons subtracts, is unchecked, as are the density, the permittivity and the bonds.", "properties": {}}, "caveats": ["The barriers rest on the dipoles of the film's faces, which the potential and the assumed amount of hydrogen set, and the standard errors leave that out. The potential feels no long-range field, and nothing keeps a film unpolarised. So a stack's barriers are for the film's middle, between faces whose own can differ by 2 eV. An insulator that is grown on a sheet may meet it quite differently, and its screening of the sheet's gap isn't included.", "A stack has a gap if r²SCAN gives it over 0.3 eV at its one k-point. The others are averaged in, and the mean is unsound if they are the majority.", "By our own rule, a cell is partly crystallised if its cations' strongest Bragg peak is over half a perfect crystal's. Glassy ones have 0.15 to 0.4 of it, and some lie between.", "The hybrid's gaps of these glasses can miss those of real films by about 2 eV either way. Silica's is 9.9 eV against a measured 8.9 (Afanas'ev and Stesmans, 2000).", "The quick quench leaves defects in some films, such as molecules of water, or silicon with under four anions."], "against_photoemission": "This very pair wasn't compared. In the check's ZrO₂ on monolayer MoS₂, the barrier for holes is 1.51 eV below one group's measured value. In the check's ZrO₂ on multilayer MoS₂, the barrier for holes is 0.23 eV above one group's measured value. Those two groups' measurements conflict by about 1.7 eV, once the calculated change with thickness is allowed for. Nitrogen moves the valence edge, and this design may miss by another amount.", "this_stack": {"electron_barrier_ev": 1.749, "hole_barrier_ev": 0.898, "r2scan_gap_at_one_k_point_ev": 2.016}, "mean_of_all_stacks": {"electron_barrier_ev": 1.592, "hole_barrier_ev": 1.056, "percent_with_a_gap": 100.0}, "partly_crystallised": false, "strongest_bragg_peak_of_the_cations": 0.338, "closest_pair_across_without_hydrogen": {"atoms": "S–O", "angstrom": 2.95}, "hydrogens_on_no_anion": 0, "quench_ps": 14.1, "structure_from_learned_potential": {"lattice_angstrom": [[11.0, 0.0, 0.0], [-5.5, 9.526, 0.0], [0.0, 0.0, 23.67]], "sites_fractional": [["Mo", 0.1495, 0.6616, 0.0704], ["S", 0.8149, 0.3289, 0.0031], ["S", 0.8182, 0.3301, 0.1343], ["Mo", 0.3178, 0.9969, 0.0705], ["S", 0.9848, 0.6638, 0.0042], ["S", 0.9829, 0.6626, 0.1358], ["Mo", 0.1509, 0.1632, 0.069], ["S", 0.8187, 0.8297, 0.0036], ["S", 0.8179, 0.8303, 0.135], ["Mo", 0.3163, 0.4961, 0.0685], ["S", 0.9842, 0.1627, 0.0029], ["S", 0.984, 0.1641, 0.1344], ["Mo", 0.4848, 0.8301, 0.0699], ["S", 0.1507, 0.4978, 0.0032], ["S", 0.15, 0.4946, 0.1349], ["Mo", 0.4835, 0.3293, 0.0691], ["S", 0.1511, 0.9953, 0.0042], ["S", 0.1514, 0.9979, 0.1353], ["Mo", 0.651, 0.6635, 0.0692], ["S", 0.3175, 0.3298, 0.0031], ["S", 0.3167, 0.3307, 0.1342], ["Mo", 0.8176, 0.9963, 0.069], ["S", 0.4843, 0.6641, 0.0036], ["S", 0.4824, 0.6621, 0.134], ["Mo", 0.65, 0.1628, 0.0692], ["S", 0.3174, 0.8297, 0.0065], ["S", 0.3176, 0.8295, 0.136], ["Mo", 0.8173, 0.4965, 0.0692], ["S", 0.483, 0.1615, 0.0039], ["S", 0.4849, 0.1643, 0.1355], ["Mo", 0.9843, 0.8295, 0.0699], ["S", 0.6507, 0.4972, 0.0036], ["S", 0.65, 0.4956, 0.1347], ["Mo", 0.984, 0.3299, 0.0683], ["S", 0.6501, 0.9961, 0.0037], ["S", 0.6513, 0.9981, 0.1342], ["O", 0.3606, 0.667, 0.479], ["Zr", 0.3278, 0.4843, 0.7542], ["Zr", 0.1703, 0.6562, 0.5022], ["O", 0.9658, 0.5511, 0.5325], ["Zr", 0.9966, 0.9477, 0.6303], ["Zr", 0.0258, 0.4234, 0.8036], ["O", 0.1548, 0.8011, 0.7731], ["Zr", 0.3341, 0.7945, 0.8056], ["O", 0.355, 0.3707, 0.4661], ["O", 0.2865, 0.1119, 0.4585], ["Zr", 0.2764, 0.6092, 0.3416], ["O", 0.1973, 0.8467, 0.4915], ["O", 0.3143, 0.8384, 0.8805], ["O", 0.5835, 0.3385, 0.8817], ["O", 0.0471, 0.1259, 0.4693], ["Zr", 0.8984, 0.4093, 0.3], ["O", 0.6565, 0.95, 0.3732], ["Zr", 0.5097, 0.1219, 0.6404], ["N", 0.249, 0.623, 0.5809], ["Zr", 0.9387, 0.0949, 0.2885], ["Zr", 0.9473, 0.7076, 0.7429], ["O", 0.6857, 0.1435, 0.6862], ["Zr", 0.5012, 0.5165, 0.4078], ["Zr", 0.1407, 0.461, 0.6409], ["O", 0.9508, 0.8045, 0.558], ["Zr", 0.9859, 0.1785, 0.5475], ["O", 0.4885, 0.0268, 0.4411], ["N", 0.798, 0.3292, 0.3744], ["O", 0.1037, 0.1085, 0.2518], ["O", 0.4314, 0.0843, 0.3375], ["Zr", 0.5932, 0.2218, 0.3902], ["O", 0.9261, 0.5233, 0.7674], ["N", 0.854, 0.8551, 0.4582], ["N", 0.1338, 0.3005, 0.8005], ["O", 0.1084, 0.5319, 0.298], ["O", 0.8259, 0.5828, 0.4334], ["O", 0.4334, 0.4505, 0.8158], ["N", 0.635, 0.3375, 0.6445], ["Zr", 0.3833, 0.5357, 0.5385], ["Zr", 0.9217, 0.6257, 0.6063], ["O", 0.7974, 0.5718, 0.685], ["O", 0.7979, 0.8477, 0.6672], ["O", 0.4292, 0.2959, 0.2523], ["O", 0.4904, 0.6871, 0.3827], ["Zr", 0.8781, 0.7441, 0.3821], ["O", 0.5331, 0.5744, 0.712], ["O", 0.8166, 0.0303, 0.7473], ["O", 0.5811, 0.8739, 0.691], ["O", 0.425, 0.9765, 0.7584], ["O", 0.6099, 0.633, 0.2468], ["O", 0.7386, 0.9469, 0.2523], ["O", 0.9653, 0.4792, 0.6438], ["Zr", 0.4179, 0.7668, 0.63], ["Zr", 0.7058, 0.2625, 0.8648], ["Zr", 0.2865, 0.9641, 0.3975], ["O", 0.2973, 0.432, 0.3671], ["O", 0.2979, 0.6156, 0.6921], ["O", 0.0003, 0.175, 0.3686], ["O", 0.4705, 0.1182, 0.5566], ["O", 0.3037, 0.7867, 0.3857], ["O", 0.3681, 0.144, 0.6828], ["O", 0.9745, 0.1391, 0.6438], ["O", 0.4237, 0.7195, 0.2851], ["Zr", 0.8388, 0.0214, 0.4233], ["O", 0.0901, 0.0234, 0.7134], ["Zr", 0.2429, 0.9492, 0.7081], ["Zr", 0.8686, 0.4361, 0.4539], ["O", 0.5738, 0.6101, 0.4825], ["Zr", 0.0338, 0.1707, 0.7304], ["O", 0.4409, 0.3858, 0.5737], ["Zr", 0.4938, 0.8428, 0.4316], ["Zr", 0.7963, 0.3711, 0.7012], ["N", 0.6371, 0.2939, 0.4768], ["O", 0.7393, 0.4105, 0.2578], ["Zr", 0.5856, 0.49, 0.6389], ["Zr", 0.6, 0.4529, 0.2829], ["O", 0.2294, 0.5789, 0.8016], ["Zr", 0.4472, 0.2571, 0.512], ["O", 0.6374, 0.0645, 0.8536], ["Zr", 0.6541, 0.1112, 0.52], ["O", 0.5734, 0.9706, 0.5914], ["O", 0.2097, 0.897, 0.2716], ["O", 0.2243, 0.1178, 0.3541], ["O", 0.5324, 0.8071, 0.7932], ["O", 0.851, 0.9044, 0.3401], ["Zr", 0.6233, 0.7844, 0.3113], ["Zr", 0.1946, 0.2361, 0.4075], ["O", 0.3426, 0.902, 0.6491], ["O", 0.9697, 0.3278, 0.7251], ["Zr", 0.6726, 0.7761, 0.7399], ["O", 0.8119, 0.1904, 0.5798], ["Zr", 0.0687, 0.9401, 0.4932], ["Zr", 0.6343, 0.0382, 0.7687], ["O", 0.8517, 0.1931, 0.4758], ["N", 0.0469, 0.7954, 0.6621], ["O", 0.5333, 0.3663, 0.3667], ["O", 0.8173, 0.7542, 0.7814], ["O", 0.1148, 0.0736, 0.564], ["O", 0.7105, 0.2616, 0.7801], ["O", 0.0779, 0.5224, 0.4371], ["O", 0.2169, 0.3497, 0.6909], ["Zr", 0.7487, 0.0143, 0.6415], ["O", 0.7296, 0.5915, 0.5781], ["Zr", 0.2767, 0.1059, 0.2752], ["O", 0.0776, 0.878, 0.4042], ["O", 0.834, 0.9601, 0.5698], ["O", 0.6657, 0.6277, 0.3462], ["O", 0.9375, 0.6467, 0.3196], ["O", 0.1545, 0.3614, 0.5667], ["O", 0.9028, 0.2457, 0.2662], ["N", 0.534, 0.6795, 0.5883], ["O", 0.9146, 0.3664, 0.8726], ["Zr", 0.7292, 0.757, 0.5343], ["O", 0.6549, 0.9321, 0.4868], ["H", 0.5633, 0.633, 0.212], ["H", 0.2648, 0.8536, 0.263], ["H", 0.0199, 0.7101, 0.2977], ["H", 0.6976, 0.9768, 0.2231], ["H", 0.5324, 0.484, 0.8141], ["H", 0.3368, 0.86, 0.9199], ["H", 0.5018, 0.3484, 0.8773], ["H", 0.174, 0.2838, 0.8364]]}, "structure_after_r2scan": {"lattice_angstrom": [[11.0, 0.0, 0.0], [-5.5, 9.526, 0.0], [0.0, 0.0, 23.67]], "sites_fractional": [["Mo", 0.0844, 0.6169, 0.0663], ["S", 0.7507, 0.2832, 0.9986], ["S", 0.7521, 0.2845, 0.1307], ["Mo", 0.2511, 0.9502, 0.0661], ["S", 0.9191, 0.6176, 0.9992], ["S", 0.9169, 0.6174, 0.1315], ["Mo", 0.0856, 0.1178, 0.0653], ["S", 0.7517, 0.7845, 0.999], ["S", 0.7536, 0.7864, 0.1309], ["Mo", 0.2517, 0.4508, 0.066], ["S", 0.9194, 0.1179, 0.9988], ["S", 0.9193, 0.1183, 0.1311], ["Mo", 0.4175, 0.7842, 0.0662], ["S", 0.0866, 0.452, 0.9998], ["S", 0.0838, 0.4494, 0.132], ["Mo", 0.4186, 0.285, 0.0659], ["S", 0.086, 0.951, 0.9994], ["S", 0.084, 0.9504, 0.1314], ["Mo", 0.5856, 0.6187, 0.0657], ["S", 0.2526, 0.2852, 0.9996], ["S", 0.2516, 0.2841, 0.1317], ["Mo", 0.7525, 0.9518, 0.065], ["S", 0.4179, 0.6182, 0.9999], ["S", 0.4183, 0.6177, 0.1319], ["Mo", 0.5843, 0.1174, 0.0653], ["S", 0.2497, 0.7828, 0.0007], ["S", 0.2509, 0.7837, 0.1325], ["Mo", 0.7514, 0.4513, 0.0649], ["S", 0.4171, 0.1172, 0.9998], ["S", 0.4181, 0.1177, 0.132], ["Mo", 0.9185, 0.7843, 0.065], ["S", 0.5842, 0.4523, 0.9998], ["S", 0.5865, 0.4519, 0.1314], ["Mo", 0.9189, 0.2843, 0.0649], ["S", 0.5836, 0.95, 0.9998], ["S", 0.5858, 0.952, 0.1313], ["O", 0.3784, 0.6785, 0.4796], ["Zr", 0.3479, 0.4964, 0.7566], ["Zr", 0.1892, 0.6689, 0.5033], ["O", 0.9844, 0.5645, 0.5328], ["Zr", 0.0169, 0.9614, 0.6313], ["Zr", 0.0441, 0.4335, 0.8056], ["O", 0.1758, 0.8156, 0.7763], ["Zr", 0.3557, 0.8068, 0.8074], ["O", 0.3717, 0.385, 0.468], ["O", 0.3042, 0.1263, 0.4606], ["Zr", 0.2909, 0.6217, 0.3445], ["O", 0.2152, 0.8598, 0.493], ["O", 0.3688, 0.8609, 0.886], ["O", 0.6068, 0.3512, 0.8816], ["O", 0.0634, 0.1387, 0.4704], ["Zr", 0.9133, 0.4232, 0.2997], ["O", 0.6726, 0.9638, 0.3741], ["Zr", 0.5302, 0.1348, 0.642], ["N", 0.2688, 0.6343, 0.5823], ["Zr", 0.954, 0.1078, 0.2893], ["Zr", 0.9669, 0.7199, 0.7448], ["O", 0.7075, 0.1576, 0.688], ["Zr", 0.5188, 0.5307, 0.4095], ["Zr", 0.1591, 0.4705, 0.6443], ["O", 0.9705, 0.8177, 0.5595], ["Zr", 0.0045, 0.192, 0.5486], ["O", 0.5075, 0.0405, 0.4432], ["N", 0.8143, 0.3424, 0.3745], ["O", 0.1193, 0.1205, 0.2526], ["O", 0.4447, 0.0955, 0.3393], ["Zr", 0.6098, 0.2357, 0.3912], ["O", 0.9494, 0.5367, 0.7685], ["N", 0.8729, 0.8693, 0.4588], ["N", 0.1535, 0.3126, 0.8016], ["O", 0.1236, 0.5459, 0.3002], ["O", 0.8432, 0.5961, 0.4337], ["O", 0.4542, 0.4611, 0.8174], ["N", 0.6574, 0.3499, 0.646], ["Zr", 0.4004, 0.5486, 0.5401], ["Zr", 0.9407, 0.6388, 0.6077], ["O", 0.8181, 0.5845, 0.6869], ["O", 0.8176, 0.8618, 0.6675], ["O", 0.4448, 0.3079, 0.2533], ["O", 0.5082, 0.7009, 0.3839], ["Zr", 0.8952, 0.7582, 0.3828], ["O", 0.5531, 0.5866, 0.7132], ["O", 0.8375, 0.0415, 0.75], ["O", 0.6016, 0.8888, 0.6927], ["O", 0.4471, 0.9868, 0.7598], ["O", 0.6104, 0.638, 0.2469], ["O", 0.7511, 0.9603, 0.2526], ["O", 0.9851, 0.4924, 0.6443], ["Zr", 0.4362, 0.7797, 0.6316], ["Zr", 0.728, 0.2714, 0.8678], ["Zr", 0.304, 0.9772, 0.4009], ["O", 0.3139, 0.446, 0.3693], ["O", 0.3173, 0.6273, 0.6937], ["O", 0.0164, 0.1876, 0.3694], ["O", 0.4914, 0.1346, 0.5582], ["O", 0.3208, 0.8004, 0.3882], ["O", 0.3893, 0.156, 0.6853], ["O", 0.9944, 0.1515, 0.6456], ["O", 0.4378, 0.7351, 0.2876], ["Zr", 0.8558, 0.0348, 0.4244], ["O", 0.1108, 0.0359, 0.7147], ["Zr", 0.2625, 0.9612, 0.7096], ["Zr", 0.8872, 0.4504, 0.4546], ["O", 0.5938, 0.6231, 0.4838], ["Zr", 0.0538, 0.1809, 0.732], ["O", 0.4619, 0.4017, 0.5755], ["Zr", 0.5123, 0.8567, 0.4331], ["Zr", 0.8212, 0.3848, 0.7022], ["N", 0.6556, 0.308, 0.477], ["O", 0.755, 0.4256, 0.2569], ["Zr", 0.6055, 0.5006, 0.6412], ["Zr", 0.615, 0.4655, 0.2839], ["O", 0.2479, 0.5913, 0.8037], ["Zr", 0.4657, 0.2719, 0.5136], ["O", 0.6524, 0.0723, 0.8557], ["Zr", 0.6727, 0.1244, 0.5211], ["O", 0.5923, 0.9851, 0.5928], ["O", 0.231, 0.9151, 0.2642], ["O", 0.2383, 0.129, 0.3564], ["O", 0.5504, 0.8156, 0.7935], ["O", 0.8664, 0.9175, 0.3407], ["Zr", 0.637, 0.7966, 0.312], ["Zr", 0.211, 0.25, 0.409], ["O", 0.3617, 0.9149, 0.6502], ["O", 0.9971, 0.3447, 0.7245], ["Zr", 0.6921, 0.7881, 0.7405], ["O", 0.8313, 0.2036, 0.5814], ["Zr", 0.0859, 0.953, 0.4946], ["Zr", 0.657, 0.0508, 0.7697], ["O", 0.8688, 0.2074, 0.4767], ["N", 0.0677, 0.808, 0.6639], ["O", 0.5493, 0.3798, 0.3676], ["O", 0.8355, 0.7657, 0.7825], ["O", 0.1338, 0.0873, 0.5653], ["O", 0.7444, 0.2746, 0.7831], ["O", 0.0977, 0.5362, 0.4375], ["O", 0.2386, 0.3616, 0.6933], ["Zr", 0.7681, 0.0268, 0.6418], ["O", 0.7483, 0.6056, 0.5804], ["Zr", 0.2933, 0.1196, 0.2772], ["O", 0.095, 0.8877, 0.4053], ["O", 0.855, 0.9747, 0.5704], ["O", 0.6823, 0.6419, 0.3463], ["O", 0.9517, 0.6611, 0.3184], ["O", 0.1724, 0.3733, 0.5691], ["O", 0.9166, 0.2579, 0.2668], ["N", 0.5544, 0.6974, 0.5886], ["O", 0.9364, 0.3774, 0.876], ["Zr", 0.7466, 0.7696, 0.5362], ["O", 0.6734, 0.9453, 0.4881], ["H", 0.5496, 0.6296, 0.2159], ["H", 0.2872, 0.8707, 0.2604], ["H", 0.0342, 0.7234, 0.2963], ["H", 0.7074, 0.9975, 0.2281], ["H", 0.5551, 0.5073, 0.8192], ["H", 0.4625, 0.9266, 0.8993], ["H", 0.5229, 0.354, 0.8721], ["H", 0.1858, 0.2928, 0.8391]]}, "definitions": "The barrier for holes is the channel's valence edge less the insulator's, and that for electrons is the insulator's conduction edge less the channel's. By our own rule, the glass's valence edge passes over one filled level for every 20 anions, which in oxides usually puts it 0.2 to 0.7 eV under the highest, and with nitrogen can put it further. Its conduction edge passes over up to as many empty levels that are spread over fewer than ten atoms.", "run_times": ["r²SCAN and HSE06 on the channel in our DFT code, 2 runs (3 to 12 atoms): 8 to 30 s each on 16 vCPUs (AMD EPYC, Intel Xeon).", "melt, quench and vibrations of the glass with PET-MAD, 6 runs (99 atoms): 1,173 to 2,043 s each on 4 vCPUs (AMD EPYC, Intel Xeon).", "r²SCAN relaxation of the glass in our DFT code, 6 runs (99 atoms): 108 to 392 s each on 16 vCPUs (AMD EPYC).", "levels of the glass in our DFT code, once with HSE06 and twice with dielectric-dependent PBE0, 6 runs (99 atoms): 217 to 528 s each on 16 vCPUs (AMD EPYC, Intel Xeon).", "melt and quench of the film with PET-MAD, 16 runs (122 atoms): 1,449 to 2,379 s each on 4 vCPUs (AMD EPYC).", "relaxation of the sheet on the film with PET-MAD and D3, 16 runs (158 atoms): 440 to 732 s each on 4 vCPUs (AMD EPYC).", "r²SCAN+rVV10 relaxation of the stack in our DFT code, 16 runs (158 atoms): 68 to 264 s each on 16 vCPUs (AMD EPYC, Intel Xeon)."]}